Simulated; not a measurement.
{"material": "amorphous Mg₀.₉Sc₀.₁O₁.₀₅ on 4H-SiC", "family": "amorphous insulators on GaN and silicon carbide", "design": {"channel": "4H-SiC", "host": "Mg", "guest": "Sc", "share": 0.1, "nitrogen": 0}, "what": "one cell of amorphous Mg₀.₉Sc₀.₁O₁.₀₅", "formula": "Mg56Sc6O65", "method": "Quenched from the melt with the learned potential PET-MAD, which also gave the vibrations, and relaxed with its cell in r²SCAN (our DFT code). The gap with vibrations is from one snapshot, so its difference from the gap at rest is noisy. A gap is at Γ. It passes over one filled level for every 20 anions, and up to as many empty ones that are spread over fewer than ten atoms. The optical permittivity is from r²SCAN in VASP.", "check_against_measurements": {"summary": "Barriers for holes were compared with 18 photoemission values from three groups, mostly of simple oxides on GaN. A change of insulator within one group's values was 0.63 eV off, against 1.03 eV for predicting no change, but among the metal oxides alone it was hardly better than predicting no change. Barriers for electrons failed the same check (1.6 eV off, no better than no change), and oxynitrides, the interface's own dipole and the other properties are unchecked.", "properties": {"barrier for holes": {"bar": "missed, with an error in a change of 0.63 eV, where 0.5 was allowed and predicting no change gives 1.03", "least_change_taken_as_resolved": "0.65 eV"}}, "failed": {"barrier for electrons": "an error in a change of 1.63 eV, against a bar of 0.50 and 1.60 for predicting no change"}}, "known_limit": "Against 12 measured cases on GaN and SiC, ten of this method's conduction edges were within about 0.8 eV, as often high as low. MgO's was about 3 eV too low, and that of an oxide of Al and Ti 1.5 eV too high. So a change in the barrier for electrons between insulators was no better than predicting none.", "caveats": ["By our own rule, a cell is partly crystallised if its cations' strongest Bragg peak is over half a perfect crystal's. Glassy ones have 0.15 to 0.4 of it, and some lie between.", "The hybrid's gaps of these glasses can miss those of real films by about 2 eV either way. Silica's is 9.9 eV against a measured 8.9 (Afanas'ev and Stesmans, 2000), and MgO's barriers on GaN are 2.3 eV for holes and 0.1 for electrons, against a measured 1.2 and 2.8 (Supardan and colleagues, 2019)."], "quench_ps": 13.8, "partly_crystallised": true, "density_g_cm3": 2.908, "optical_permittivity_zz": 2.948, "gap_ev": {"r2scan": 3.397, "hse06": 4.361, "dielectric_dependent_pbe0": 5.912, "dielectric_dependent_pbe0_with_vibrations": 5.598}, "cations": {"Mg": {"anions_around": 4.375, "median_bond_angstrom": 2.002}, "Sc": {"anions_around": 5.5, "median_bond_angstrom": 2.102}}, "largest_force_left_ev_angstrom": 0.046, "structure_from_learned_potential": {"lattice_angstrom": [[11.515, 0.0, 0.0], [0.0, 11.515, 0.0], [0.0, 0.0, 11.515]], "sites_fractional": [["Mg", 0.9564, 0.3456, 0.215], ["O", 0.4733, 0.9637, 0.1253], ["Mg", 0.2442, 0.5917, 0.5637], ["O", 0.852, 0.5777, 0.4499], ["Mg", 0.7102, 0.2649, 0.2285], ["Mg", 0.5749, 0.275, 0.4687], ["Mg", 0.9637, 0.609, 0.3338], ["Mg", 0.625, 0.5132, 0.1058], ["Mg", 0.6476, 0.7684, 0.4811], ["O", 0.796, 0.4104, 0.8064], ["O", 0.2855, 0.2728, 0.8107], ["O", 0.0294, 0.8264, 0.8091], ["Mg", 0.0261, 0.9943, 0.8245], ["Mg", 0.2684, 0.0981, 0.7956], ["O", 0.1671, 0.8369, 0.3067], ["Mg", 0.2618, 0.0926, 0.5552], ["O", 0.4748, 0.5131, 0.1792], ["Mg", 0.2754, 0.7641, 0.1911], ["O", 0.2706, 0.7575, 0.7958], ["Mg", 0.7686, 0.0683, 0.8171], ["O", 0.461, 0.3546, 0.5658], ["O", 0.3717, 0.7512, 0.0456], ["O", 0.1283, 0.5821, 0.9307], ["Mg", 0.2622, 0.8335, 0.9436], ["O", 0.938, 0.6031, 0.7051], ["O", 0.815, 0.1151, 0.2342], ["Mg", 0.8065, 0.58, 0.8196], ["O", 0.8929, 0.9926, 0.7164], ["O", 0.2616, 0.7648, 0.5601], ["O", 0.999, 0.5076, 0.1982], ["O", 0.1961, 0.3752, 0.3448], ["Mg", 0.3306, 0.347, 0.4522], ["Mg", 0.4112, 0.3604, 0.7268], ["O", 0.9015, 0.288, 0.0552], ["Sc", 0.8983, 0.104, 0.0797], ["O", 0.3901, 0.0764, 0.6774], ["Mg", 0.3784, 0.8299, 0.4525], ["Mg", 0.1435, 0.0123, 0.0636], ["O", 0.6002, 0.3606, 0.3241], ["O", 0.3797, 0.5016, 0.925], ["O", 0.5239, 0.7735, 0.8357], ["O", 0.1874, 0.5028, 0.6942], ["Mg", 0.5022, 0.0071, 0.5716], ["O", 0.5483, 0.2953, 0.8019], ["Mg", 0.2981, 0.3521, 0.9608], ["Mg", 0.2103, 0.5357, 0.3327], ["O", 0.6573, 0.5653, 0.9442], ["Sc", 0.705, 0.0372, 0.3481], ["Mg", 0.7247, 0.7271, 0.9605], ["O", 0.7547, 0.8515, 0.5835], ["Mg", 0.4092, 0.756, 0.6984], ["O", 0.1086, 0.0718, 0.4446], ["Mg", 0.0977, 0.274, 0.4426], ["O", 0.9147, 0.7364, 0.2294], ["Mg", 0.1653, 0.3303, 0.6951], ["Mg", 0.0367, 0.8396, 0.1944], ["Mg", 0.3685, 0.5847, 0.0743], ["Sc", 0.2252, 0.2604, 0.2142], ["O", 0.7612, 0.7484, 0.7967], ["O", 0.2613, 0.0809, 0.1842], ["O", 0.0576, 0.2249, 0.2731], ["O", 0.1296, 0.8287, 0.053], ["O", 0.1445, 0.0239, 0.6931], ["Mg", 0.2073, 0.0005, 0.326], ["Mg", 0.6221, 0.0477, 0.0771], ["O", 0.3806, 0.2479, 0.3192], ["O", 0.0348, 0.1004, 0.9565], ["Mg", 0.518, 0.121, 0.7836], ["Mg", 0.9075, 0.3122, 0.7192], ["O", 0.3591, 0.0021, 0.4259], ["O", 0.0115, 0.0025, 0.1805], ["O", 0.4137, 0.7581, 0.3035], ["Mg", 0.4929, 0.521, 0.5496], ["Mg", 0.5159, 0.5953, 0.8537], ["Sc", 0.7229, 0.4832, 0.3866], ["Mg", 0.5315, 0.8413, 0.2203], ["Mg", 0.5031, 0.8397, 0.9926], ["Mg", 0.7471, 0.753, 0.2293], ["O", 0.35, 0.5333, 0.4416], ["O", 0.5935, 0.6074, 0.4422], ["O", 0.0249, 0.8444, 0.5664], ["O", 0.645, 0.7989, 0.0913], ["Mg", 0.1251, 0.5135, 0.0867], ["O", 0.6321, 0.0124, 0.7242], ["O", 0.2364, 0.5977, 0.1809], ["Mg", 0.0468, 0.2721, 0.9611], ["Mg", 0.6811, 0.3303, 0.7038], ["O", 0.5959, 0.1199, 0.2389], ["Mg", 0.3804, 0.085, 0.0444], ["Mg", 0.0493, 0.514, 0.7985], ["O", 0.788, 0.1954, 0.6963], ["O", 0.8319, 0.3416, 0.3288], ["Sc", 0.0035, 0.0132, 0.5727], ["Mg", 0.8799, 0.5974, 0.127], ["O", 0.8833, 0.6472, 0.9713], ["O", 0.6638, 0.8628, 0.3317], ["O", 0.7356, 0.5787, 0.2145], ["O", 0.4333, 0.5768, 0.6998], ["O", 0.7054, 0.3694, 0.5394], ["O", 0.5073, 0.8326, 0.5745], ["O", 0.1625, 0.3464, 0.0635], ["O", 0.8647, 0.0867, 0.4676], ["O", 0.3936, 0.2676, 0.0738], ["Mg", 0.159, 0.8333, 0.6924], ["Mg", 0.6384, 0.8412, 0.721], ["Mg", 0.4652, 0.5971, 0.3261], ["O", 0.9804, 0.3428, 0.5611], ["Mg", 0.967, 0.0924, 0.3211], ["O", 0.2246, 0.258, 0.5563], ["Sc", 0.8914, 0.791, 0.6878], ["O", 0.6188, 0.1027, 0.4874], ["O", 0.0989, 0.6039, 0.4467], ["O", 0.2696, 0.0065, 0.9389], ["O", 0.5242, 0.1053, 0.9495], ["O", 0.6493, 0.3399, 0.0767], ["Mg", 0.4774, 0.342, 0.2113], ["Mg", 0.4297, 0.0885, 0.2836], ["O", 0.0405, 0.3428, 0.8113], ["Mg", 0.1246, 0.7726, 0.4549], ["Mg", 0.7765, 0.3673, 0.9673], ["Mg", 0.0345, 0.7265, 0.9428], ["Mg", 0.5331, 0.2737, 0.9708], ["Mg", 0.7528, 0.0419, 0.6005], ["Mg", 0.9691, 0.5239, 0.5555], ["Mg", 0.8381, 0.2723, 0.4876], ["Mg", 0.2691, 0.5883, 0.8233], ["O", 0.7694, 0.0503, 0.9842]]}, "structure_after_r2scan": {"lattice_angstrom": [[11.85, -0.12, 0.104], [-0.12, 11.261, 0.037], [0.104, 0.037, 11.43]], "sites_fractional": [["Mg", 0.9476, 0.3503, 0.2201], ["O", 0.3965, 0.9673, 0.2174], ["Mg", 0.2756, 0.594, 0.5828], ["O", 0.8591, 0.5695, 0.4377], ["Mg", 0.7011, 0.2598, 0.2248], ["Mg", 0.5827, 0.2778, 0.4689], ["Mg", 0.9722, 0.617, 0.3274], ["Mg", 0.6255, 0.5042, 0.0925], ["Mg", 0.64, 0.7683, 0.4744], ["O", 0.7845, 0.3945, 0.8149], ["O", 0.274, 0.27, 0.8203], ["O", 0.017, 0.8199, 0.8023], ["Mg", 0.0186, 0.9915, 0.8138], ["Mg", 0.2555, 0.0928, 0.8104], ["O", 0.1732, 0.8474, 0.3074], ["Mg", 0.2531, 0.0869, 0.5636], ["O", 0.4786, 0.5105, 0.1758], ["Mg", 0.2964, 0.7839, 0.2082], ["O", 0.2662, 0.7651, 0.8027], ["Mg", 0.7732, 0.0807, 0.7943], ["O", 0.4644, 0.34, 0.5674], ["O", 0.3918, 0.7748, 0.0588], ["O", 0.1132, 0.5871, 0.9328], ["Mg", 0.2674, 0.8317, 0.9559], ["O", 0.9231, 0.594, 0.701], ["O", 0.8064, 0.0996, 0.2071], ["Mg", 0.7916, 0.5715, 0.8274], ["O", 0.8919, 0.9932, 0.7061], ["O", 0.2644, 0.7707, 0.5639], ["O", 0.9972, 0.5123, 0.192], ["O", 0.2015, 0.378, 0.3545], ["Mg", 0.3335, 0.3425, 0.4533], ["Mg", 0.4049, 0.2652, 0.7072], ["O", 0.924, 0.2892, 0.0565], ["Sc", 0.9117, 0.1104, 0.067], ["O", 0.3907, 0.0837, 0.696], ["Mg", 0.3847, 0.833, 0.4573], ["Mg", 0.1398, 0.0125, 0.054], ["O", 0.5945, 0.3569, 0.3193], ["O", 0.3687, 0.523, 0.9321], ["O", 0.5162, 0.7908, 0.8265], ["O", 0.1777, 0.5168, 0.6968], ["Mg", 0.4986, 0.0157, 0.5761], ["O", 0.5464, 0.2527, 0.8062], ["Mg", 0.3167, 0.3562, 0.963], ["Mg", 0.2214, 0.5429, 0.3414], ["O", 0.6366, 0.5815, 0.9368], ["Sc", 0.7131, 0.0305, 0.3409], ["Mg", 0.717, 0.7357, 0.9564], ["O", 0.753, 0.8468, 0.5723], ["Mg", 0.4016, 0.7722, 0.7], ["O", 0.1168, 0.0736, 0.4421], ["Mg", 0.1011, 0.275, 0.4503], ["O", 0.9139, 0.7428, 0.224], ["Mg", 0.1683, 0.3412, 0.705], ["Mg", 0.0453, 0.8414, 0.1955], ["Mg", 0.3771, 0.5994, 0.0838], ["Sc", 0.2114, 0.2678, 0.2166], ["O", 0.7534, 0.7481, 0.7898], ["O", 0.2225, 0.1006, 0.171], ["O", 0.0479, 0.2378, 0.2826], ["O", 0.1253, 0.8311, 0.0458], ["O", 0.1439, 0.0184, 0.6932], ["Mg", 0.2397, 0.0097, 0.3177], ["Mg", 0.6655, 0.0365, 0.0793], ["O", 0.3741, 0.2382, 0.3172], ["O", 0.0448, 0.1017, 0.941], ["Mg", 0.5164, 0.077, 0.8098], ["Mg", 0.9041, 0.3231, 0.7118], ["O", 0.3644, 0.0093, 0.4557], ["O", 0.0039, 0.0019, 0.1668], ["O", 0.4253, 0.7481, 0.3164], ["Mg", 0.4955, 0.5132, 0.559], ["Mg", 0.4993, 0.6078, 0.8488], ["Sc", 0.7243, 0.484, 0.385], ["Mg", 0.5202, 0.8533, 0.219], ["Mg", 0.5077, 0.8692, 0.9748], ["Mg", 0.7499, 0.7611, 0.2211], ["O", 0.3588, 0.5275, 0.448], ["O", 0.5981, 0.6, 0.4473], ["O", 0.0243, 0.8389, 0.5621], ["O", 0.6495, 0.8488, 0.0784], ["Mg", 0.1318, 0.5239, 0.0906], ["O", 0.6367, 0.0116, 0.7184], ["O", 0.2427, 0.6112, 0.1854], ["Mg", 0.0665, 0.2816, 0.9563], ["Mg", 0.6744, 0.3184, 0.7056], ["O", 0.5991, 0.103, 0.2301], ["Mg", 0.3718, 0.0797, 0.0812], ["Mg", 0.0394, 0.5229, 0.7973], ["O", 0.7931, 0.1987, 0.6659], ["O", 0.8179, 0.3306, 0.3257], ["Sc", 0.004, 0.0093, 0.562], ["Mg", 0.8764, 0.597, 0.124], ["O", 0.8691, 0.6565, 0.9698], ["O", 0.6599, 0.8602, 0.3239], ["O", 0.7272, 0.5859, 0.2024], ["O", 0.4224, 0.5962, 0.6898], ["O", 0.7018, 0.3749, 0.5405], ["O", 0.5096, 0.8386, 0.5737], ["O", 0.1777, 0.3566, 0.0626], ["O", 0.8657, 0.0732, 0.4513], ["O", 0.4086, 0.2604, 0.0668], ["Mg", 0.1536, 0.8284, 0.6958], ["Mg", 0.6366, 0.8365, 0.7093], ["Mg", 0.4768, 0.5869, 0.33], ["O", 0.9788, 0.3443, 0.5536], ["Mg", 0.976, 0.0881, 0.3121], ["O", 0.2298, 0.2589, 0.5701], ["Sc", 0.8858, 0.7814, 0.6816], ["O", 0.6142, 0.1002, 0.4738], ["O", 0.099, 0.6082, 0.439], ["O", 0.2833, 0.0049, 0.9506], ["O", 0.527, 0.051, 0.9796], ["O", 0.6594, 0.3291, 0.0692], ["Mg", 0.4703, 0.3379, 0.211], ["Mg", 0.4577, 0.0904, 0.3242], ["O", 0.0327, 0.3477, 0.8069], ["Mg", 0.1347, 0.7747, 0.4561], ["Mg", 0.7883, 0.3087, 0.9631], ["Mg", 0.0239, 0.7316, 0.946], ["Mg", 0.5463, 0.2418, 0.9779], ["Mg", 0.755, 0.0298, 0.5864], ["Mg", 0.9756, 0.5265, 0.5465], ["Mg", 0.8355, 0.2715, 0.4907], ["Mg", 0.255, 0.5926, 0.8321], ["O", 0.774, 0.1154, 0.9585]]}, "run_times": ["r²SCAN and HSE06 on the channel's crystal in our DFT code (8 atoms): 8 s on 16 vCPUs (Intel Xeon).", "melt, quench and vibrations of the glass with PET-MAD, 6 runs (127 atoms): 2,487 to 2,578 s each on 4 vCPUs (AMD EPYC).", "r²SCAN relaxation of the glass in our DFT code, 6 runs (127 atoms): 144 to 797 s each on 16 vCPUs (AMD EPYC).", "levels of the glass in our DFT code, once with HSE06 and twice with dielectric-dependent PBE0, 6 runs (127 atoms): 471 to 939 s each on 16 vCPUs (AMD EPYC, Intel Xeon).", "melt and quench of the insulator on the channel with PET-MAD, 10 runs (301 atoms): 1,082 to 2,079 s each on 16 vCPUs (AMD EPYC, Intel Xeon).", "r²SCAN relaxation of the stack in our DFT code, 10 runs (397 atoms): 174 to 667 s each on 16 vCPUs (AMD EPYC, Intel Xeon)."]}